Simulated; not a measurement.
{"formula": "CsAu2F7", "space_group": "C2/c", "property": "Seebeck coefficient against doping and temperature", "of": {"carriers": "electrons"}, "method": {"name": "Boltzmann equation at a constant relaxation time, on HSE06's bands with spin–orbit coupling, as our own script fitted them to its levels and r²SCAN's", "program": "The DFT code and BoltzTraP2 26.3.1", "known_error": "In our only tests with gaps over 1 eV in r²SCAN, on three oxides and TiCoSb, whose gaps reach 2.2 eV, it fell short of all 14 measured coefficients, typically by a third."}, "notes": ["BoltzTraP2 interpolated the bands from 198 k-points that symmetry leaves distinct, and misses further points near the edges by about 4 meV.", "Each mass is that of one parabolic band with as many electrons and the same conductivity or Seebeck coefficient.", "While one sign of carrier conducts, the coefficient depends on how the relaxation time changes with energy, and not on its length. The second set of values has scattering in proportion to the density of states, which in doped crystals missed measurements by more, nearly always falling short, and sometimes had the wrong sign.", "The highest power factor is sought among the dopings of 10¹⁷ to 10²¹ per cm³ that give the coefficient the carriers' own sign, and leave the Fermi level within 0.5 eV of the gap.", "Doping only moves the Fermi level in the static crystal's bands, which is crude at 10²¹ per cm³. Phonon drag and polarons are left out, and whether the crystal can be so doped or so heated isn't calculated.", "The remaining notes are on the crystal's structure and ground state.", "In our tests on compounds of Rh, Ir, Pd, Pt or Au with oxygen or a halogen, the gap in r²SCAN was typically 30 to 50% narrower than HSE06's, which may itself be too wide.", "With spin–orbit coupling a gap in r²SCAN is usually too narrow, so it needn't be nearer the real one than the gap without."], "caution": "Some of these results are doubtful; see the notes after them.", "structure": {"cell": {"a": 11.452, "b": 10.803, "c": 7.464, "beta": 125.14}, "sites": [["Cs", "4e", 0, 0.193, 0.25], ["Au", "8f", 0.1868, 0.3999, 0.8533], ["F", "4e", 0, 0.6805, 0.25], ["F", "8f", 0.1322, 0.0333, 0.0486], ["F", "8f", 0.1421, 0.453, 0.4478], ["F", "8f", 0.2328, 0.2509, 0.7628]], "relaxed_in": "r²SCAN", "starting_structure": "a calculated one from the Materials Project"}, "values": {"net_doping_per_cm3": [1e+18, 1e+19, 1e+20, 1e+21], "seebeck_coefficient_microvolt_per_K": {"300 K": [-738, -540, -341, -135], "600 K": [-772, -574, -375, -172], "900 K": [-788, -589, -390, -187]}, "seebeck_coefficient_with_scattering_by_density_of_states_microvolt_per_K": {"300 K": [-725, -526, -328, -127], "600 K": [-769, -570, -372, -171], "900 K": [-787, -589, -390, -188]}, "seebeck_coefficient_by_axis_microvolt_per_K": {"best conducting": {"300 K": [-738, -539, -340, -134], "600 K": [-772, -573, -374, -172], "900 K": [-788, -589, -390, -187]}, "second": {"300 K": [-738, -540, -342, -144], "600 K": [-775, -576, -378, -175], "900 K": [-787, -589, -390, -185]}, "third": {"300 K": [-774, -575, -376, -163], "600 K": [-781, -582, -383, -176], "900 K": [-787, -589, -390, -184]}}, "conductivity_over_relaxation_time_1e18_per_ohm_m_s": {"300 K": [0.008, 0.08, 0.79, 7.0], "600 K": [0.0052, 0.052, 0.51, 4.6], "900 K": [0.0038, 0.038, 0.38, 3.4]}, "conductivity_over_relaxation_time_by_axis_1e18_per_ohm_m_s": {"best conducting": {"300 K": [0.022, 0.22, 2.2, 20], "600 K": [0.015, 0.15, 1.4, 13], "900 K": [0.011, 0.11, 1.1, 9.6]}, "second": {"300 K": [0.0011, 0.011, 0.11, 0.94], "600 K": [0.00073, 0.0073, 0.072, 0.65], "900 K": [0.00054, 0.0054, 0.053, 0.48]}, "third": {"300 K": [0.00045, 0.0045, 0.046, 0.47], "600 K": [0.00035, 0.0035, 0.035, 0.33], "900 K": [0.00026, 0.0026, 0.026, 0.24]}}, "fermi_level_above_the_conduction_band_bottom_eV": {"300 K": [-0.18, -0.12, -0.06, 0.01], "600 K": [-0.4, -0.28, -0.16, -0.03], "900 K": [-0.62, -0.44, -0.27, -0.08]}, "conductivity_mass_in_electron_masses": {"300 K": [3.5, 3.5, 3.6, 4.0], "600 K": [5.4, 5.4, 5.5, 6.1], "900 K": [7.4, 7.4, 7.5, 8.2]}, "seebeck_mass_in_electron_masses": {"300 K": [6.7, 6.7, 6.5, 5.3], "600 K": [4.3, 4.3, 4.3, 3.7], "900 K": [3.2, 3.2, 3.2, 2.9]}, "highest_power_factor_over_relaxation_time_1e10_W_per_m_K2_s": {"300 K": 15, "600 K": 14, "900 K": 12}, "doping_at_that_power_factor_per_cm3": {"300 K": 5e+20, "600 K": 7e+20, "900 K": 9e+20}, "seebeck_coefficient_at_that_power_factor_microvolt_per_K": {"300 K": -195, "600 K": -199, "900 K": -201}, "gap_of_these_bands_eV": 3.9}, "ground_state": {"method": "r²SCAN", "program": "dft", "energy_above_hull_meV_per_atom": 0, "magnetic_order": "none"}, "notes_on_the_results": {"notes": ["The bands are r²SCAN's, corrected by a fit to HSE06's own levels at 36 k-points. Near the edges the fit misses a point that is left out of it by about 3 meV, on average.", "The bands have a gap of 3.90 eV, against a gap of 2.27 eV in r²SCAN with spin–orbit coupling.", "Within 0.3 eV of their bottom, the conduction bands have minima at the zone-boundary point k = (0.5, 0.5, 0) (one valley). Here k is in the reciprocal axes of the conventional cell. Valleys with a barrier of under 15 meV between them count as one.", "The values without an axis are for grains of all orientations side by side. In so low a symmetry the axes are the conductivity's principal ones, which are found anew at each doping and temperature. It can conduct under 5% as well along the second and along the third as it does at best, so the coefficient there is of little use."]}, "run_times": {"this_property": ["r²SCAN+SOC single point with band energies, 7 runs (20 atoms, 3×3×3 k-mesh): from 14 s (bands at 7 k-points) to 53 s (bands at 79 k-points) on 16 vCPUs, summing to 3.3 min.", "Gaussian-process model of a hybrid's correction to the bands, 3 runs: 1 to 2 s each on 4 vCPUs (AMD EPYC), summing to 5 s.", "HSE06+SOC single point with band energies, 4 runs (20 atoms, 12 k-points, light settings): from 95 s (bands at 6 k-points) to 2.3 min (bands at 9 k-points) on 32 vCPUs (Intel Xeon), summing to 8.0 min.", "BoltzTraP2, band interpolation and Boltzmann transport (20 atoms, 16 bands, 198 irreducible k-points): 5 s on 4 vCPUs (AMD EPYC).", "BoltzTraP2, band interpolation and search for valleys (20 atoms, 16 bands, 198 irreducible k-points): 2 s on 4 vCPUs (AMD EPYC).", "Together these used 5.1 vCPU-hours."]}}